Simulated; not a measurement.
{"formula": "BaPdZnIn", "space_group": "R3m", "property": "electric field gradients and quadrupole couplings", "method": {"name": "r²SCAN", "program": "our DFT code", "known_error": "In our tests on 74 crystals, 83 quadrupole couplings of various elements lay typically 10% from the measured ones, and within 25% four times in five, though small ones can be far off."}, "notes": ["The gradients are for atoms at rest. Vzz is the tensor's principal value of largest size. A coupling is the size of eQVzz/h, for the isotope's tabulated quadrupole moment Q (Stone, IAEA, INDC(NDS)-0833, 2021).", "Spin–orbit coupling is left out, which can move the gradients at and beside In. In our tests it moved some heavy elements' by next to nothing, and Bi's in Bi₂Se₃ by over half.", "The gradient at Pd is what is left of large parts that cancel. In our repeats of gradients over 0.3 × 10²¹ V/m² that passed our other checks, our DFT code's and VASP's sizes differed by over a quarter at 3 of 36 sites of Pd and 12 of 55 of Pt."], "caution": "Some of these results are doubtful; see the notes after them.", "values": {"sites": {"Ba": {"Vzz_1e21_V_per_m2": -12.8, "asymmetry": 0.0, "isotope": "137Ba", "quadrupole_coupling_size_MHz": 73.1, "highest_NQR_line_MHz": 36.6}, "Pd": {"Vzz_1e21_V_per_m2": 10.0, "asymmetry": 0.0, "isotope": "105Pd", "quadrupole_coupling_size_MHz": 160, "highest_NQR_line_MHz": 47.9}, "Zn": {"Vzz_1e21_V_per_m2": 10.0, "asymmetry": 0.0, "isotope": "67Zn", "quadrupole_coupling_size_MHz": 29.6, "highest_NQR_line_MHz": 8.88}, "In": {"Vzz_1e21_V_per_m2": -1.21, "asymmetry": 0.0, "Vzz_axis": "along c", "isotope": "115In", "quadrupole_coupling_size_MHz": 22.6, "highest_NQR_line_MHz": 3.76}}}, "structure": {"cell": {"a": 4.528, "c": 18.17}, "sites": [["Ba", "3a", 0, 0, 0], ["Pd", "3a", 0, 0, 0.1998], ["Zn", "3a", 0, 0, 0.53], ["In", "3a", 0, 0, 0.8068]], "relaxed_in": "r²SCAN", "starting_structure": "a calculated one from the Alexandria database"}, "ground_state": {"method": "r²SCAN", "program": "our DFT code", "energy_above_hull_meV_per_atom": 77, "magnetic_order": "none"}, "notes_on_the_results": {"notes": ["By Löwdin's projections, In's p orbital along the axis of Vzz holds 0.92 electrons, and the two across it 0.85 each on average. These counts move charge from anions to cations, so they compare only between sites with like neighbours, and to about 0.03 electron. In our tests an imbalance of under 0.2 electron followed the gradient poorly.", "At Ba, Pd and Zn, a coarser mesh of k-points may change the gradient by up to a quarter, or by 0.04 × 10²¹ V/m² where it is small."]}, "run_times": {"this_property": ["Our DFT code, r²SCAN single point with electric field gradients (4 atoms, 10,976 k-points): 33 s on 16 vCPUs (AMD EPYC).", "Our DFT code, r²SCAN single point with electric field gradients (4 atoms, 4,000 k-points): 55 s on 4 vCPUs (AMD EPYC).", "Our DFT code, r²SCAN single point (4 atoms, 2,646 k-points): 52 s on 4 vCPUs (AMD EPYC).", "Together these used 16 vCPU-minutes."]}}